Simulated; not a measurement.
{"material": "Hf0.5Zr0.5O2 with Al on 3.12% of the cation sites, Y on 3.12% of the cation sites and compensating vacancies on 1.56% of the O sites, stress-free", "series": ["Fluorite oxides with 1 Al on cation sites, 1 Y on cation sites and 1 anion vacancy, in a cell of 32 formula units, stress-free: the host changes", "Hf0.5Zr0.5O2 with 1 Al on cation sites, 1 X on cation sites and 1 anion vacancy, in a cell of 32 formula units, stress-free: the element X changes", "Hf0.5Zr0.5O2 with n Al on cation sites, n Y on cation sites and n anion vacancies, in a cell of 32 formula units, stress-free: the number n changes"], "method": "Plane-wave PAW DFT in our DFT code, with static nuclei, in a neutral periodic cell of 32 formula units, Hf15Zr15AlYO63. Structures were searched with the learned potential PET-MAD, which also proposed the steps, and relaxed on r²SCAN+rVV10's forces at the k-point (¼, ¼, ¼). Values in r²SCAN, PBEsol and LDA are each relaxed again in that functional, on its own lattice, and HSE06's are single points on the r²SCAN+rVV10 structures. Energies, gaps and charges are taken on four k-points that include Γ, after a search for lower electronic states, which also tries spin in the main method, and in the others if the gap is narrow. A gap is between the last filled and the first empty level there, a defect's included. The smooth cutoff is centred at 570 eV, or 510 eV in HSE06. The cell's edges are free and its angles held, but for the monoclinic phase's own. The polar phase's long axis is a, its polar and spacer layers alternate along b, and its polar axis is c. Space groups are those of the pure oxides. Each phase was tested for a plateau by relaxing its atoms further, towards 0.001 eV/Å, and then its cell if they moved, and any fall of over 0.5 meV per formula unit was kept. The cations are in one fixed quasi-random arrangement. Coordinations are Hoppe's effective ones, with their weighted bond lengths. PET-MAD tried each compensating vacancy or guest anion on each site in turn, separately in each stress-free phase. The search for the tetragonal phase leans against forms in which Hf and Zr lose their eighth bond, and of two searches for a sevenfold phase, one that keeps it whole is preferred to one that half collapses. Two cells' levels are lined up by the mean electrostatic potential at their O atoms. There is no vibrational, surface or interface energy.", "known_errors": ["The checks against measurements give mean differences, for r²SCAN+rVV10 unless another method is named. Our marks were set beforehand. A value's is in brackets, and changes between compositions or stresses have to be within 50% of their size, with 80% going the right way.", "The polar phase's lattice constants, against measured ones of HfO2 with Ce, Y or Zr and of ZrO2: 0.6% off on 16 values (mark 1%). This met our marks.", "The HSE06 gap, against a film of Hf0.5Zr0.5O2: 6% too high on 1 value (mark 10%). This met our marks.", "The tetragonal phase's energy over the monoclinic's at 0 K, against the heats of that change in hot HfO2 and ZrO2: 28% too high on 2 values (mark 30%); the change is 98% off. This missed our marks.", "Whether the dopants with which one lab found a high remanent polarisation (Y, La, Sr, Ba, Nd, Sm and Er) favour polar over monoclinic HfO2, at 6.25%, more than those with a low one (Al, Ga, In, Mg, Co and Ni): 42 of 42 pairs go the right way. This met our marks. The order within either group wasn't tested.", "Which way HfO2's phases move with more Y, Sr, Ba, Mg or Ce, against experiment: 5 of 6 go the right way. This met our marks. The wrong one is Mg's.", "Other dopants weren't checked, nor the effects of vacancies or strain.", "VASP's r²SCAN+rVV10 differs by 6% on 23 energies (of 36 meV per formula unit on average).", "In undoped crystals, on 33 energies (of 47 meV per formula unit on average), the differences from the RPA are 6% for r²SCAN+rVV10, 33% for r²SCAN, 13% for PBEsol, 35% for LDA and 50% for HSE06.", "A doped cell's stress-free phases are searched twice, the second time harder. So a lower form may remain.", "Another quasi-random arrangement of the dopants changed 84 energies between phases by 24% on average, and 28 meV per formula unit at most."], "energy_over_the_polar_phase_meV_per_formula_unit": {"monoclinic (P2₁/c)": {"r²SCAN+rVV10": -36.2, "r²SCAN": -49.1, "PBEsol": -52.5, "LDA": -42.3, "HSE06": -58.0, "methods_agree_on_the_sign": "yes"}, "antipolar orthorhombic (Pbca)": {"r²SCAN+rVV10": -16.7, "r²SCAN": -10.8, "PBEsol": -14.0, "LDA": -17.3, "HSE06": -6.8, "methods_agree_on_the_sign": "yes"}, "tetragonal (P4₂/nmc)": {"r²SCAN+rVV10": 12.6, "r²SCAN": 16.6, "PBEsol": 12.5, "LDA": 0.7, "HSE06": 16.7, "methods_agree_on_the_sign": "too close to tell"}}, "lowest_of_these": {"r²SCAN+rVV10": "monoclinic", "r²SCAN": "monoclinic", "PBEsol": "monoclinic", "LDA": "monoclinic", "HSE06": "monoclinic"}, "r²SCAN+rVV10_over_the_polar_phase_in_two_other_quasi_random_arrangements_searched_once_meV_per_formula_unit": [{"monoclinic": -44.2, "antipolar": -21.4, "tetragonal": 11.2, "Pbcn": 74.3}, {"monoclinic": -31.9, "antipolar": -9.8, "tetragonal": 14.6}], "changes": {"from": "Hf0.5Zr0.5O2, stress-free", "the monoclinic (P2₁/c) phase's energy over the polar phase's, in meV per formula unit": {"r²SCAN+rVV10": 2.7, "r²SCAN": 6.6, "PBEsol": 3.9, "LDA": 1.9, "HSE06": 7.6, "methods_agree_on_the_sign": "too close to tell"}, "the antipolar orthorhombic (Pbca) phase's energy over the polar phase's, in meV per formula unit": {"r²SCAN+rVV10": 0.1, "r²SCAN": 2.2, "PBEsol": 0.0, "LDA": -1.4, "HSE06": 3.7, "methods_agree_on_the_sign": "too close to tell"}, "the tetragonal (P4₂/nmc) phase's energy over the polar phase's, in meV per formula unit": {"r²SCAN+rVV10": -41.3, "r²SCAN": -39.8, "PBEsol": -38.0, "LDA": -38.5, "HSE06": -37.5, "methods_agree_on_the_sign": "yes"}, "the polar phase's gap, in eV": {"r²SCAN+rVV10": -0.44, "r²SCAN": -0.36, "PBEsol": -0.33, "LDA": -0.39, "HSE06": -0.42, "methods_agree_on_the_sign": "yes"}, "the polar phase's last filled and first empty levels, in eV": {"HSE06": [0.02, -0.41]}}, "phases": {"polar orthorhombic (Pca2₁)": {"search": "PET-MAD relaxed 91 starts, of which 91 kept this phase, and r²SCAN+rVV10 refined 14.", "r²SCAN+rVV10": {"a_b_c_A": [5.255, 5.049, 5.08], "volume_per_cation_site_A3": 33.69, "by_element": {"Al": {"coordination": 4.9, "bond_A": 1.882, "bader_charge_e": 2.58}, "Hf": {"coordination": 6.7, "bond_A": 2.126, "bader_charge_e": 2.73}, "Zr": {"coordination": 6.5, "bond_A": 2.14, "bader_charge_e": 2.69}, "Y": {"coordination": 6.8, "bond_A": 2.261, "bader_charge_e": 2.25}, "O": {"coordination": 3.3, "bond_A": 2.125, "bader_charge_e": -1.37}}, "mean_anion_shifts_from_fluorite_A": {"tetragonal_along_a": 0.35, "polar_along_c": 0.252, "antipolar_along_c": 0.26}, "rms_shift_from_the_pure_phase_A": 0.13}, "r²SCAN": {"a_b_c_A": [5.273, 5.06, 5.095]}, "PBEsol": {"a_b_c_A": [5.246, 5.043, 5.073]}, "LDA": {"a_b_c_A": [5.198, 5.005, 5.031]}, "gap_eV": {"r²SCAN+rVV10": 4.14, "r²SCAN": 4.22, "PBEsol": 3.7, "LDA": 3.66, "HSE06": 5.3}, "lowest_sites_found": [{"what": "anion vacancy", "bonded_sites": ["Al", "Hf", "Zr"], "nearest_dopant_A": 2.0}]}, "monoclinic (P2₁/c)": {"search": "PET-MAD relaxed 91 starts, of which 91 kept this phase, and r²SCAN+rVV10 refined 14.", "r²SCAN+rVV10": {"a_b_c_A": [5.268, 5.122, 5.197], "angles_deg": [90.0, 90.0, 99.4], "volume_per_cation_site_A3": 34.59, "by_element": {"Al": {"coordination": 4.9, "bond_A": 1.908, "bader_charge_e": 2.59}, "Hf": {"coordination": 6.7, "bond_A": 2.125, "bader_charge_e": 2.72}, "Zr": {"coordination": 6.6, "bond_A": 2.137, "bader_charge_e": 2.68}, "Y": {"coordination": 6.7, "bond_A": 2.254, "bader_charge_e": 2.24}, "O": {"coordination": 3.4, "bond_A": 2.126, "bader_charge_e": -1.36}}}, "r²SCAN": {"a_b_c_A": [5.299, 5.144, 5.198], "angles_deg": [90.0, 90.0, 99.6]}, "PBEsol": {"a_b_c_A": [5.274, 5.123, 5.186], "angles_deg": [90.0, 90.0, 99.7]}, "LDA": {"a_b_c_A": [5.221, 5.078, 5.151], "angles_deg": [90.0, 90.0, 99.7]}, "gap_eV": {"r²SCAN+rVV10": 4.26, "r²SCAN": 4.27, "PBEsol": 3.76, "LDA": 3.75, "HSE06": 5.4}, "last_filled_and_first_empty_levels'_shifts_from_the_polar_phase_eV": {"HSE06": [-0.02, 0.08]}, "lowest_sites_found": [{"what": "anion vacancy", "bonded_sites": ["Al", "Hf", "Zr"], "nearest_dopant_A": 2.0}]}, "antipolar orthorhombic (Pbca)": {"search": "PET-MAD relaxed 91 starts, of which 91 kept this phase, and r²SCAN+rVV10 refined 13.", "r²SCAN+rVV10": {"a_b_c_A": [5.232, 5.016, 5.074], "volume_per_cation_site_A3": 33.29, "by_element": {"Al": {"coordination": 4.9, "bond_A": 1.902, "bader_charge_e": 2.59}, "Hf": {"coordination": 6.8, "bond_A": 2.134, "bader_charge_e": 2.73}, "Zr": {"coordination": 6.6, "bond_A": 2.14, "bader_charge_e": 2.68}, "Y": {"coordination": 6.9, "bond_A": 2.273, "bader_charge_e": 2.25}, "O": {"coordination": 3.4, "bond_A": 2.129, "bader_charge_e": -1.36}}}, "r²SCAN": {"a_b_c_A": [5.242, 5.031, 5.088]}, "PBEsol": {"a_b_c_A": [5.225, 5.011, 5.067]}, "LDA": {"a_b_c_A": [5.185, 4.971, 5.023]}, "gap_eV": {"r²SCAN+rVV10": 4.3, "r²SCAN": 4.35, "PBEsol": 3.82, "LDA": 3.77, "HSE06": 5.44}, "last_filled_and_first_empty_levels'_shifts_from_the_polar_phase_eV": {"HSE06": [-0.12, 0.02]}, "lowest_sites_found": [{"what": "anion vacancy", "bonded_sites": ["Al", "Zr", "Zr"], "nearest_dopant_A": 2.1}]}, "tetragonal (P4₂/nmc)": {"search": "PET-MAD relaxed 91 starts, of which 91 kept this phase, and r²SCAN+rVV10 refined 18.", "r²SCAN+rVV10": {"a_b_c_A": [5.182, 5.073, 5.072], "volume_per_cation_site_A3": 33.33, "by_element": {"Al": {"coordination": 4.0, "bond_A": 1.811, "bader_charge_e": 2.59}, "Hf": {"coordination": 6.4, "bond_A": 2.127, "bader_charge_e": 2.73}, "Zr": {"coordination": 6.6, "bond_A": 2.145, "bader_charge_e": 2.69}, "Y": {"coordination": 7.8, "bond_A": 2.321, "bader_charge_e": 2.26}, "O": {"coordination": 3.2, "bond_A": 2.127, "bader_charge_e": -1.37}}, "rms_shift_from_the_pure_phase_A": 0.2, "share_of_Hf_and_Zr_with_eight_bonds_of_those_that_vacancies_allow": 0.76}, "r²SCAN": {"a_b_c_A": [5.205, 5.085, 5.087]}, "PBEsol": {"a_b_c_A": [5.167, 5.067, 5.066]}, "LDA": {"a_b_c_A": [5.096, 5.025, 5.019]}, "gap_eV": {"r²SCAN+rVV10": 4.61, "r²SCAN": 4.63, "PBEsol": 4.12, "LDA": 4.12, "HSE06": 5.75}, "last_filled_and_first_empty_levels'_shifts_from_the_polar_phase_eV": {"HSE06": [-0.1, 0.36]}, "lowest_sites_found": [{"what": "anion vacancy", "bonded_sites": ["Hf", "Hf", "Zr", "Zr"], "nearest_dopant_A": 4.0}]}, "non-polar orthorhombic (Pbcn)": {"search": "PET-MAD relaxed 91 starts, of which 91 kept this phase, and r²SCAN+rVV10 refined 8.", "not_found": "In r²SCAN+rVV10 it relaxed to a structure nearer to the polar phase. It ended 0.12 Å rms from the pure polar phase, with 0 atoms over 0.7 Å from its sites, and 8% of the way to another variant of it. That end lies at +1.3 meV per formula unit from the polar phase."}}, "r²SCAN+rVV10_structure_of_the_polar_phase": {"cell_A": [[10.509, 0.0, 0.0], [0.0, 10.098, 0.0], [0.0, 0.0, 10.16]], "fractional_positions": {"Al": "0.0526 0.0290 0.0334", "Hf": "0.0147 0.0099 0.4966; 0.9802 0.2396 0.7511; 0.0150 0.5056 0.4973; 0.9857 0.7430 0.2483; 0.2648 0.2417 0.5027; 0.2660 0.7418 0.4991; 0.4848 0.2410 0.2493; 0.4821 0.2406 0.7477; 0.5106 0.5055 0.0006; 0.5154 0.5099 0.5001; 0.4833 0.7395 0.2511; 0.7327 0.0107 0.7444; 0.7675 0.2397 0.9950; 0.7665 0.2407 0.4949; 0.7462 0.7368 0.0103", "Zr": "0.9881 0.2403 0.2450; 0.0124 0.5130 0.9979; 0.9875 0.7366 0.7334; 0.2413 0.0042 0.2578; 0.2242 0.0089 0.7564; 0.2664 0.2467 0.9990; 0.2319 0.5069 0.7477; 0.2600 0.7434 0.9989; 0.5162 0.0081 0.9981; 0.5149 0.0120 0.4983; 0.4803 0.7426 0.7495; 0.7394 0.0061 0.2444; 0.7364 0.5005 0.2517; 0.7330 0.5056 0.7517; 0.7635 0.7424 0.4982", "Y": "0.2365 0.5075 0.2503", "O": "0.1484 0.1410 0.1321; 0.1166 0.1463 0.3800; 0.1317 0.1456 0.6313; 0.1036 0.1444 0.8879; 0.0625 0.4041 0.1662; 0.1772 0.4068 0.4408; 0.0617 0.4114 0.6808; 0.1816 0.4132 0.9279; 0.1236 0.6542 0.1197; 0.1133 0.6496 0.3780; 0.1325 0.6440 0.6210; 0.1108 0.6473 0.8696; 0.0672 0.9161 0.1842; 0.1828 0.9112 0.4349; 0.0612 0.9108 0.6761; 0.1506 0.9083 0.9367; 0.3941 0.0994 0.1275; 0.3674 0.1115 0.3770; 0.3821 0.1061 0.6257; 0.3590 0.1073 0.8756; 0.3252 0.3322 0.1710; 0.4292 0.3447 0.4265; 0.3159 0.3399 0.6793; 0.4327 0.3418 0.9226; 0.3872 0.6131 0.1201; 0.3727 0.6128 0.3802; 0.3825 0.6076 0.6250; 0.3599 0.6074 0.8750; 0.3172 0.8392 0.1787; 0.4289 0.8483 0.4235; 0.3095 0.8409 0.6816; 0.4235 0.8474 0.9243; 0.6423 0.1389 0.1220; 0.6182 0.1443 0.3721; 0.6328 0.1473 0.6225; 0.6093 0.1425 0.8731; 0.5675 0.4059 0.1766; 0.6792 0.4084 0.4297; 0.5654 0.4105 0.6802; 0.6822 0.4118 0.9300; 0.6304 0.6369 0.1304; 0.6163 0.6445 0.3766; 0.6340 0.6434 0.6279; 0.6065 0.6434 0.8803; 0.5756 0.8977 0.1683; 0.6819 0.9090 0.4220; 0.5651 0.9092 0.6754; 0.6928 0.9064 0.9221; 0.9048 0.1068 0.1031; 0.8674 0.1057 0.3663; 0.8827 0.1078 0.6159; 0.8514 0.1196 0.8587; 0.8155 0.3328 0.1765; 0.9274 0.3437 0.4211; 0.8145 0.3428 0.6710; 0.9231 0.3556 0.9164; 0.8776 0.6040 0.1247; 0.8660 0.6086 0.3739; 0.8829 0.6036 0.6232; 0.8636 0.6439 0.8770; 0.8257 0.8434 0.1640; 0.9305 0.8442 0.4254; 0.8194 0.8438 0.6774"}}, "run_times": ["one phase's search with PET-MAD, and its r²SCAN+rVV10 relaxations in our DFT code, 20 runs (95 atoms): 423 to 2,818 s each on 8 vCPUs (AMD EPYC, Intel Xeon).", "tighter r²SCAN+rVV10 relaxations of the phases in our DFT code, 13 runs (95 atoms): 77 to 355 s each on 8 vCPUs (AMD EPYC, Intel Xeon).", "r²SCAN+rVV10 single points in our DFT code, with a search for lower electronic states and Bader charges (95 atoms): 2,256 s on 8 vCPUs (AMD EPYC 9755).", "the phases, bands and saddle relaxed again in r²SCAN, in our DFT code, with steps from PET-MAD (95 atoms): 1,886 s on 8 vCPUs (AMD EPYC).", "tighter r²SCAN relaxations of the phases in our DFT code (95 atoms): 221 s on 8 vCPUs (AMD EPYC).", "r²SCAN single points in our DFT code, with a search for lower electronic states (95 atoms): 1,455 s on 8 vCPUs (Intel Xeon).", "the phases, bands and saddle relaxed again in PBEsol, in our DFT code, with steps from PET-MAD (95 atoms): 2,199 s on 8 vCPUs (Intel Xeon).", "tighter PBEsol relaxations of the phases in our DFT code (95 atoms): 319 s on 8 vCPUs (Intel Xeon).", "PBEsol single points in our DFT code, with a search for lower electronic states (95 atoms): 229 s on 8 vCPUs (Intel Xeon).", "the phases, bands and saddle relaxed again in LDA, in our DFT code, with steps from PET-MAD (95 atoms): 2,225 s on 8 vCPUs (AMD EPYC).", "tighter LDA relaxations of the phases in our DFT code (95 atoms): 318 s on 8 vCPUs (Intel Xeon).", "LDA single points in our DFT code, with a search for lower electronic states (95 atoms): 151 s on 8 vCPUs (AMD EPYC).", "HSE06 single points in our DFT code, with a search for lower electronic states (95 atoms): 4,114 s on 16 vCPUs (Intel Xeon).", "r²SCAN+rVV10 single points in our DFT code, with a search for lower electronic states, 3 runs (95 atoms): 220 to 492 s each on 8 vCPUs (AMD EPYC, Intel Xeon).", "HSE06 single points in our DFT code, with a search for lower electronic states (95 atoms): 88 s on one H100."]}